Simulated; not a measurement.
{"formula": "NiVO(PO4)2", "space_group": "Pnma", "property": "refractive index and optical absorption", "method": {"name": "r²SCAN+U by independent particles, moved to HSE06's gap, without excitons, local fields, phonons or spin–orbit coupling", "program": "dft", "known_error": "We have no test on magnets, and in our tests on 54 other crystals with direct gaps over 1.2 eV, it missed the refractive index measured below the gap by 3% on average."}, "notes": ["HSE06 can hold up moments and open a false gap in a compound that is really a metal, as many with one d electron or a mixed valence are.", "The onsets share the error of HSE06's gap. In our tests on 44 magnetic insulators of 3d metals, HSE06 missed the measured gap, mostly an edge of absorption, by 0.7 eV on average, and was usually too wide.", "Coordinates of k are in the reciprocal axes of the conventional cell.", "The remaining notes are on the crystal's structure and ground state.", "In our tests on oxides, the gap in r²SCAN with a U missed measured ones by 0.5 eV on average, and was about as often too wide as too narrow.", "r²SCAN+U can choose the wrong magnetic order, or give one to a crystal that really has none."], "caution": "Some of these results are doubtful; see the notes after them.", "structure": {"cell": {"a": 13.821, "b": 6.193, "c": 7.717}, "sites": [["Ni", "4a", 0, 0, 0], ["V", "4c", 0.1163, 0.25, 0.3419], ["P", "4c", 0.3104, 0.25, 0.4019], ["P", "4c", 0.4397, 0.25, 0.851], ["O", "4c", 0.0196, 0.25, 0.5129], ["O", "4c", 0.0519, 0.25, 0.1628], ["O", "4c", 0.2387, 0.25, 0.5563], ["O", "4c", 0.2381, 0.25, 0.2442], ["O", "4c", 0.4805, 0.25, 0.667], ["O", "8d", 0.1243, 0.5493, 0.375], ["O", "8d", 0.1301, 0.5451, 0.9001]], "relaxed_in": "r²SCAN+U (U = 2.4 eV on Ni and 1 eV on V)", "starting_structure": "a calculated one from the Materials Project"}, "values": {"refractive_index_at_long_wavelengths": 2.13, "electronic_permittivity": 4.54, "refractive_index_at_589_nm": 2.25, "refractive_index_at_589_nm_by_polarisation": {"along a": 2.57, "along b": 2.19, "along c": 2.02}, "birefringence_at_long_wavelengths": 0.364, "birefringence_at_589_nm": 0.559, "abbe_number": null, "onset_of_direct_absorption_at_1_per_μm_eV": 1.34, "onset_above_band_gap_eV": 0.0, "onset_of_direct_absorption_at_10_per_μm_eV": 1.92, "direct_absorption_at_589_nm_per_μm": 8.4, "efficiency_of_an_ideal_solar_cell_0.5_μm_thick_by_direct_absorption_percent": 31.9}, "ground_state": {"method": "r²SCAN+U", "program": "dft", "energy_above_hull_meV_per_atom": 120, "magnetic_order": "antiferromagnetic", "kind_of_order_is_decided_in_this_method": false}, "notes_on_the_results": {"notes": ["Every transition is moved up by 1.03 eV, which makes the least direct gap 1.34 eV, as in HSE06. That is also its band gap.", "The transition across r²SCAN+U's least direct gap, at the zone-boundary point k = (0.5, 0, 0.5), is weak: its Kane energy 2|p|²/m is 0.02 eV, as a mean over polarisations (0.03 along a, 0.00 along b and 0.02 along c). No transition at that point up to 3.0 eV higher has a mean Kane energy of 1 eV.", "The polarisations' onsets lie close together: their spread, from where one reaches 1 per μm to where all do, is 0.03 eV.", "Up to 8 eV, the mean ε₂, smoothed by 0.1 eV, has peaks of 2.4 at 2.0 eV, 2.5 at 2.5 eV, 3.2 at 4.2 eV and 2.7 at 6.4 eV.", "Light of 589 nm lies above the direct gap, so the index there is the real part of a complex one, which we haven't tested and which can change fast with the wavelength. The mean index doesn't rise from 656 nm to 486, where it is 2.63 and 1.93, so it has no Abbe number.", "Sunlight (AM1.5G) offers 34.9 mA/cm² above the band gap of 1.34 eV, of which a film 500 nm thick on a mirror, with no reflection at its front, absorbs 33.1. With only the radiative loss of a perfect absorber with that gap, a film's efficiency would be 31.9%. That is as uncertain as the absorption near the edge.", "The shift exceeds the gap that it corrects, so the strength of the absorption near the edge is uncertain. Where that absorption is strong, the index is uncertain too, even at long wavelengths. In a magnet one shift for all transitions is crude, and those within an ion's own shell, which colour many such crystals, are missing.", "The remaining notes are on the crystal's structure and ground state.", "The magnetic order is undecided, since the lowest states are too close to rank with confidence."]}, "run_times": {"this_property": ["HSE06 single point with band energies (52 atoms, 18 k-points, bands at 7 k-points, spin-polarised): 4.8 min on 32 vCPUs (Intel Xeon).", "r²SCAN+U single point with independent-particle optics (52 atoms, 60 k-points, 30-point k-mesh for the optics, 376 bands, k·p interpolation between the k-points, spin-polarised): 3.5 min on 16 vCPUs (Intel Xeon).", "r²SCAN+U single point with independent-particle optics (52 atoms, 60 k-points, 1 k-point for the optics, 99 empty bands, spin-polarised): 6.8 min on 16 vCPUs (Intel Xeon).", "Together these used 5.3 vCPU-hours."]}}